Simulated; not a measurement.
{"material": "amorphous SiO₂/largely crystalline HfO₂ with an oxide layer of 75% Pm and 25% Ce", "family": "dipole layers between amorphous silica and largely crystalline hafnia", "design": {"dopant": "Ce", "codopant": "Pm", "share": 75}, "added_cations_1e14_per_cm2": {"Ce": 1.81, "Pm": 5.44}, "method": "Learned potentials made this structure. NEP89 quenched the two films, and PET-MAD relaxed them, and then, with every mass set to 25 u, melted the middle of the stack at 5000 K, held it at 3200 K for 4.5 ps, cooled it to 1400 K in 9 ps and then to 100 K, and relaxed it. r²SCAN in our DFT code at 500 eV (PAW, Γ point, dipole correction) then relaxed it for up to 12 steps, towards 0.12 eV/Å. Atoms tagged 0 stayed where the potentials put them, and those tagged 2 moved as one body. The undoped stacks' and crystalline oxides' values were calculated beforehand in our DFT code, with the same PAW files. A threshold shift is the vacuum step of a blank, which is the same stack with a layer of HfO₂, less this stack's. The learned potential is poor for open 4f shells, so it melted La in place of Pm, and only the DFT relaxation tells the two apart. There Pm is trivalent, with its 4f electrons held in the core, so their levels are left out of the gap.", "check_against_measurements": "This method missed its check: for six elements, differences between mean shifts were 0.32 V off, where 0.25 was allowed and predicting no change gives 0.44. That supports a large change's direction, and not its size. The other quantities are unchecked. No measured shift was compared for Ce. No measured shift was compared for Pm.", "limits": "There is no silicon channel, gate metal or fixed charge, and the layer was put at the interface by hand. The potentials have no explicit long-range electrostatics. PET-MAD's energies favour large dipoles more than r²SCAN's do, so it probably exaggerates differences between layers. The slab's free faces can set its gap. The melt's height is fixed by an assumed volume for each oxide, which the added thickness mostly repeats.", "note": "This is one small glass. Its step scatters from glass to glass by 0.6 to 1.2 V, depending on the layer, so only the mean of many is a prediction. A state's shares are as our DFT code divides it among the atoms, and another division would give other shares.", "caution": "Some of these results are doubtful; see the notes after them.", "zero_of_the_shifts": "The blank only adds HfO₂ to HfO₂, which should shift nothing, yet its vacuum step lies 0.26 ± 0.05 V from that of the stack with no layer, for an unknown cause. So the zero of these shifts is unsure by about that much, and those from the blank were mostly more negative than the measured ones.", "threshold_shift_of_all_cells_V": {"mean": -0.546, "standard_error": 0.064, "cells": 127, "mean_from_the_stack_with_no_layer": -0.279}, "r2SCAN": {"vacuum_step_hafnia_less_silica_eV": -1.656, "slab_gap_eV": 2.21, "highest_filled_state_shares": {"O": 0.83, "Si": 0.01, "Hf": 0.01, "Pm": 0.01, "Ce": 0.14}, "lowest_empty_state_shares": {"O": 0.04, "Si": 0.0, "Hf": 0.0, "Pm": 0.0, "Ce": 0.96}, "threshold_shift_V": -0.019, "largest_force_left_eV_per_angstrom": 1.988, "dopants": {"Ce": {"effective_coordination_number": 4.47, "oxygen_bond_angstrom": 2.198, "share_of_its_oxygens_on_Si": 0.25, "share_of_its_oxygens_on_Hf": 0.38}, "Pm": {"effective_coordination_number": 6.47, "oxygen_bond_angstrom": 2.408, "share_of_its_oxygens_on_Si": 0.52, "share_of_its_oxygens_on_Hf": 0.41}}, "Si_O_Si_bridges": 42, "oxygens_on_one_Si": 12, "O_O_bonds": 0}, "structure_from_the_learned_potentials": {"cell_angstrom": [10.5, 10.5, 30.0], "elements": "O O O Si O O O Si Si Si O O O O Si O O O O O O O O O O Si Si O O O Si Si O Si O O Si O O O Si Si Si O Si O O Si O O O O O O O O Si O Si O O Si Si O Si O Si Si O Si O O O Hf O O Hf O O Hf O O O Hf O O Hf Hf Hf O O Hf Hf O O O Hf Hf O O O O O O O Hf O Hf Hf Hf O O O O O O O Hf O O Hf O O Hf O Hf O O O Hf Hf O Hf O O O O O O O O Hf Hf O O Pm O Ce Pm O O Pm O O O Ce Pm O O O Pm O O Pm O", "tags": "100111011010110110000010100110101110001000001010011100100010110000110111221221111112122221112211212222122111121212221111221121111111212112222121111111111111111111111", "positions_angstrom": [[1.299, 5.708, 15.226], [8.244, 7.063, 5.466], [1.873, 1.411, 7.286], [2.62, 9.568, 14.338], [10.415, 2.702, 14.939], [2.129, 6.133, 10.505], [1.326, 9.439, 7.555], [6.529, 6.413, 10.726], [10.284, 2.832, 9.873], [7.905, 9.722, 8.762], [7.393, 0.82, 14.947], [9.821, 8.393, 6.744], [6.31, 7.904, 11.221], [9.641, 6.95, 14.824], [4.308, 3.884, 6.675], [2.65, 9.564, 12.699], [6.223, 3.628, 10.511], [9.495, 9.501, 9.091], [7.973, 9.884, 5.551], [5.726, 4.216, 5.951], [7.394, 2.097, 5.819], [3.8, 10.243, 7.78], [9.578, 10.282, 13.967], [7.485, 3.846, 7.868], [7.53, 6.113, 9.495], [7.238, 3.66, 6.255], [0.405, 1.994, 7.035], [1.418, 3.058, 9.868], [7.918, 3.296, 12.839], [1.698, 5.361, 8.022], [7.976, 10.017, 14.165], [2.68, 9.256, 8.402], [5.074, 5.905, 10.219], [3.268, 10.239, 11.356], [9.938, 1.947, 11.142], [7.784, 0.582, 7.881], [1.443, 4.853, 6.491], [3.001, 4.612, 5.98], [2.721, 1.31, 11.456], [8.394, 4.509, 5.476], [8.338, 4.94, 8.726], [3.43, 1.327, 7.675], [1.965, 6.646, 8.961], [0.536, 7.417, 9.018], [6.367, 9.489, 11.421], [4.382, 4.26, 8.279], [9.359, 4.197, 9.777], [0.031, 8.687, 8.147], [7.431, 8.528, 7.723], [2.586, 9.636, 10.009], [3.208, 5.861, 12.918], [7.152, 5.591, 11.988], [0.649, 3.451, 6.398], [0.347, 5.81, 5.688], [7.092, 10.021, 10.092], [4.195, 2.248, 6.588], [9.213, 5.822, 6.003], [9.158, 5.789, 7.63], [6.672, 4.003, 12.083], [9.852, 1.128, 6.155], [7.18, 9.842, 12.75], [2.838, 2.511, 10.325], [8.248, 0.815, 6.327], [3.086, 7.684, 8.342], [8.273, 8.459, 6.308], [10.147, 2.132, 8.43], [1.858, 5.641, 12.053], [4.866, 4.342, 9.852], [3.798, 1.894, 9.147], [0.7, 7.006, 14.422], [0.747, 6.676, 12.808], [4.866, 10.12, 11.422], [9.082, 1.092, 22.258], [5.158, 9.928, 22.959], [9.877, 5.783, 20.51], [3.884, 2.786, 24.156], [5.357, 6.249, 22.646], [0.972, 8.785, 20.184], [5.607, 9.192, 20.676], [7.914, 5.042, 20.305], [4.742, 10.27, 17.996], [7.108, 6.806, 21.544], [1.49, 8.399, 14.764], [2.777, 7.811, 23.902], [0.865, 1.362, 17.492], [0.99, 4.462, 22.463], [5.251, 2.716, 22.616], [7.711, 1.049, 23.794], [0.32, 6.458, 22.446], [3.143, 1.614, 18.986], [5.13, 2.606, 20.511], [8.692, 1.583, 19.668], [2.537, 4.465, 23.765], [3.338, 9.766, 24.351], [8.762, 3.892, 21.947], [4.667, 6.327, 20.72], [10.419, 2.66, 22.723], [3.93, 8.555, 17.106], [5.957, 8.197, 23.448], [6.806, 6.036, 24.143], [3.744, 4.369, 22.12], [6.272, 4.434, 22.239], [6.149, 5.106, 19.231], [8.671, 9.57, 23.756], [1.083, 8.406, 22.993], [2.003, 5.565, 17.19], [5.913, 5.377, 15.446], [1.589, 0.279, 19.171], [4.81, 0.606, 19.842], [7.932, 7.67, 23.317], [6.954, 0.748, 19.47], [9.08, 2.719, 24.276], [3.116, 9.985, 20.331], [1.406, 2.795, 24.328], [1.508, 6.22, 24.207], [1.061, 0.803, 22.788], [9.262, 8.882, 17.867], [5.988, 7.489, 19.597], [0.759, 6.788, 18.256], [2.754, 4.734, 19.098], [10.169, 9.899, 22.194], [3.811, 7.839, 22.244], [6.031, 8.037, 17.578], [9.92, 2.968, 16.868], [6.095, 0.106, 24.534], [4.446, 4.427, 20.05], [8.593, 4.288, 16.029], [0.442, 2.694, 20.631], [10.114, 0.211, 20.135], [2.826, 7.945, 20.472], [0.897, 4.498, 19.981], [2.126, 9.53, 17.626], [7.844, 4.362, 23.641], [9.375, 8.042, 21.726], [6.374, 0.987, 22.229], [1.77, 6.302, 21.003], [1.902, 0.432, 14.821], [6.605, 2.801, 24.124], [9.236, 6.095, 23.653], [3.761, 0.989, 22.28], [3.962, 6.077, 24.165], [9.922, 7.727, 19.323], [2.637, 1.185, 23.927], [3.911, 7.616, 18.894], [5.446, 3.9, 13.099], [0.035, 9.963, 16.262], [8.001, 6.818, 19.084], [4.0, 4.914, 14.642], [6.938, 10.408, 17.158], [2.95, 3.932, 16.534], [1.112, 4.218, 12.382], [6.602, 2.962, 15.096], [3.964, 9.357, 15.184], [3.441, 6.716, 16.421], [8.597, 3.534, 19.238], [3.498, 1.797, 16.621], [0.518, 1.479, 13.04], [3.676, 3.784, 10.807], [0.476, 4.214, 17.994], [8.818, 1.418, 17.622], [7.668, 6.672, 16.37], [5.583, 1.977, 16.962], [4.169, 2.586, 14.827], [9.631, 4.65, 13.675], [7.704, 8.858, 15.278]]}, "structure_after_r2SCAN": {"cell_angstrom": [10.5, 10.5, 30.0], "elements": "O O O Si O O O Si Si Si O O O O Si O O O O O O O O O O Si Si O O O Si Si O Si O O Si O O O Si Si Si O Si O O Si O O O O O O O O Si O Si O O Si Si O Si O Si Si O Si O O O Hf O O Hf O O Hf O O O Hf O O Hf Hf Hf O O Hf Hf O O O Hf Hf O O O O O O O Hf O Hf Hf Hf O O O O O O O Hf O O Hf O O Hf O Hf O O O Hf Hf O Hf O O O O O O O O Hf Hf O O Pm O Ce Pm O O Pm O O O Ce Pm O O O Pm O O Pm O", "tags": "100111011010110110000010100110101110001000001010011100100010110000110111221221111112122221112211212222122111121212221111221121111111212112222121111111111111111111111", "positions_angstrom": [[0.658, 6.0, 15.158], [8.244, 7.063, 5.466], [1.873, 1.411, 7.286], [2.259, 9.641, 14.135], [10.291, 2.984, 14.86], [2.063, 6.097, 10.481], [1.326, 9.439, 7.555], [6.541, 6.43, 10.701], [10.263, 2.832, 9.868], [7.905, 9.722, 8.762], [6.894, 1.096, 14.645], [9.821, 8.393, 6.744], [6.302, 7.901, 11.24], [9.1, 7.117, 14.321], [4.308, 3.884, 6.675], [2.378, 9.556, 12.528], [6.207, 3.619, 10.484], [9.495, 9.501, 9.091], [7.973, 9.884, 5.551], [5.726, 4.216, 5.951], [7.394, 2.097, 5.819], [3.8, 10.243, 7.78], [9.374, 10.824, 13.861], [7.485, 3.846, 7.868], [7.518, 6.13, 9.457], [7.238, 3.66, 6.255], [0.405, 1.994, 7.035], [1.398, 3.075, 9.885], [7.798, 3.299, 12.876], [1.698, 5.361, 8.022], [7.808, 10.423, 14.004], [2.68, 9.256, 8.402], [5.076, 5.909, 10.234], [3.158, 10.266, 11.313], [9.889, 1.948, 11.117], [7.784, 0.582, 7.881], [1.443, 4.853, 6.491], [3.001, 4.612, 5.98], [2.691, 1.354, 11.456], [8.394, 4.509, 5.476], [8.338, 4.94, 8.726], [3.43, 1.327, 7.675], [1.965, 6.646, 8.961], [0.536, 7.417, 9.018], [6.269, 9.497, 11.36], [4.382, 4.26, 8.279], [9.356, 4.21, 9.771], [0.031, 8.687, 8.147], [7.431, 8.528, 7.723], [2.507, 9.685, 9.961], [2.918, 6.079, 12.893], [7.214, 5.582, 11.927], [0.649, 3.451, 6.398], [0.347, 5.81, 5.688], [6.993, 10.005, 10.026], [4.195, 2.248, 6.588], [9.213, 5.822, 6.003], [9.158, 5.789, 7.63], [6.633, 4.027, 12.041], [9.852, 1.128, 6.155], [7.108, 9.918, 12.643], [2.828, 2.532, 10.305], [8.248, 0.815, 6.327], [3.086, 7.684, 8.342], [8.273, 8.459, 6.308], [10.147, 2.132, 8.43], [1.62, 5.725, 12.007], [4.853, 4.352, 9.847], [3.798, 1.894, 9.147], [0.206, 7.222, 14.168], [0.444, 6.759, 12.611], [4.748, 10.069, 11.404], [8.66, 0.979, 21.802], [4.736, 9.816, 22.502], [9.662, 5.715, 19.995], [3.462, 2.673, 23.7], [4.936, 6.136, 22.19], [0.596, 8.847, 20.046], [5.34, 9.146, 20.312], [7.663, 5.016, 19.771], [4.372, 10.451, 17.544], [6.745, 6.675, 21.086], [0.99, 8.608, 14.534], [2.356, 7.699, 23.446], [0.551, 1.517, 17.307], [0.568, 4.349, 22.007], [4.83, 2.603, 22.16], [7.29, 0.936, 23.338], [-0.102, 6.345, 21.99], [2.814, 1.637, 18.757], [4.864, 2.52, 20.094], [8.36, 1.533, 19.28], [2.116, 4.352, 23.309], [2.917, 9.654, 23.895], [8.36, 3.815, 21.447], [4.344, 6.246, 20.252], [9.997, 2.547, 22.266], [3.627, 8.686, 16.796], [5.535, 8.084, 22.991], [6.384, 5.924, 23.687], [3.322, 4.256, 21.664], [5.85, 4.322, 21.783], [5.912, 5.07, 18.784], [8.25, 9.457, 23.3], [0.661, 8.294, 22.537], [1.703, 5.709, 16.889], [5.766, 5.68, 15.301], [1.29, 0.329, 18.885], [4.498, 0.547, 19.483], [7.511, 7.558, 22.861], [6.636, 0.692, 19.059], [8.658, 2.606, 23.819], [2.854, 9.811, 19.828], [0.985, 2.682, 23.872], [1.086, 6.107, 23.751], [0.64, 0.69, 22.331], [9.414, 8.386, 17.225], [5.711, 7.496, 19.208], [1.145, 6.974, 18.486], [2.522, 4.588, 18.733], [9.747, 9.786, 21.738], [3.389, 7.726, 21.788], [5.832, 8.292, 17.225], [9.58, 3.13, 16.724], [5.673, -0.007, 24.077], [4.237, 4.346, 19.616], [8.299, 4.439, 15.777], [0.067, 2.55, 20.186], [9.631, 0.047, 19.61], [2.382, 7.763, 19.901], [0.77, 4.412, 19.726], [1.792, 9.614, 17.311], [7.422, 4.25, 23.185], [8.966, 7.928, 21.242], [5.953, 0.875, 21.773], [1.545, 6.147, 20.832], [1.666, 0.562, 14.628], [6.183, 2.688, 23.668], [8.814, 5.982, 23.197], [3.339, 0.877, 21.824], [3.541, 5.964, 23.709], [9.756, 7.688, 19.016], [2.215, 1.072, 23.47], [3.755, 7.592, 18.461], [5.372, 4.095, 13.007], [-0.294, 10.236, 16.017], [7.769, 6.839, 18.651], [3.926, 5.183, 14.482], [6.508, 10.68, 16.772], [2.683, 4.181, 16.191], [0.929, 4.289, 12.392], [6.354, 3.23, 15.001], [3.651, 9.351, 14.864], [3.083, 6.868, 16.012], [8.325, 3.488, 18.671], [3.21, 2.011, 16.356], [0.486, 1.838, 13.018], [3.661, 3.8, 10.797], [0.128, 4.515, 17.729], [8.529, 1.334, 17.209], [7.544, 7.065, 16.122], [5.301, 2.269, 16.814], [3.961, 2.76, 14.624], [9.367, 4.782, 13.633], [7.755, 9.332, 15.233]]}, "notes_on_the_results": {"known_limit": "Where our DFT code holds a lanthanide's 4f shell in the core, it uses pslibrary's PAW files with an added f projector. That projector was set by agreement with VASP, so a repeat in VASP isn't wholly independent. "}, "run_times": ["melt and quench of 2 cells with the learned potential PET-MAD, 64 runs (165 atoms): 2,588 to 6,067 s each on 4 vCPUs (AMD EPYC, Intel Xeon).", "r²SCAN relaxation in our DFT code, 128 runs (165 atoms): 529 to 2,604 s each on 16 vCPUs (AMD EPYC, Intel Xeon).", "HSE06 single point in our DFT code, 4 runs (165 atoms): 817 to 1,322 s each on 16 vCPUs (AMD EPYC, Intel Xeon)."]}